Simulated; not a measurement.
{"what": "The passage of one H₂O molecule from the gas through graphene with a trivacancy.", "series": ["Gases through graphene with a trivacancy (the gas changes)", "H₂O through openings in graphene (the opening changes)"], "method": "Plane-wave PAW DFT in VASP 6.6.1, with Gaussian smearing of 0.05 eV, and a correction of the energy for the cell's dipole. Structures, and every value that names no other method, are from r²SCAN+rVV10 on a shifted 2×2 k-mesh, at its own lattice constant. Structures, paths and vibrations are on quicker settings (450 eV, coarser grids and softer datasets), and the values under energies are single points at 500 eV. At each minimum and top the next lower total moment was tried too. So was the next higher, if the free guest and the empty sheet have that much, if moments were opposed, or if the gap for turning a spin was under 1.2 eV. Where a low-lying state had two or more unpaired electrons on separate atoms, one start with those opposed was tried as well. The values of HSE06+D3(BJ), rev-vdW-DF2, RPBE+D3(0) are single points at those structures, from r²SCAN+rVV10's lowest spin state and any of another total within 0.4 eV, and not their own minima or saddles. D3 is added by the library dftd3, with no three-body term. Each value under energies includes the change that r²SCAN+rVV10 gave on a shifted 4×4 k-mesh. The periodic cell is neutral, with one guest, and the sheet free-standing, with no substrate or field. Spin is collinear, with no spin–orbit coupling. Energies are static, with no zero-point or thermal terms, except where they say so.", "search": "The learned potential PET-MAD-S 1.6 proposed the structures. It relaxed the gas from 36 random places and turns within the sheet, each at a fixed height and within 2.5 Å of the defect's middle, and from ten above it. From 1 of the lowest of those in which the gas and the sheet stayed whole, it pulled the gas out to both sides, which gave no whole way through. For its well, r²SCAN+rVV10 also relaxed the gas from just over that middle, in two turns. Minima were relaxed in r²SCAN+rVV10 with every atom free and the cell fixed. No way was tried on which the gas comes out in pieces or changes atoms with the sheet, and reactions weren't searched for, so a lower route or minimum may exist.", "lab_check": "This kind missed four of its five marks against measurements, in r²SCAN+rVV10, one of them only for want of two rates. The barriers out of bilayer silica's cage for Ar, Kr and Xe are 1% under, 11% over and 22% over those that we infer from release temperatures on Ru (Zhong et al., Adv. Funct. Mater. 29, 1806583), so their rise from Ar to Xe is 57% too steep. Ten wells on graphene are 19% deeper in all than values scaled from graphite's, and neon's twice as deep. Three wells' heights are within 4%. Of twelve measured limits on rates through perfect sheets, ten are met, and for two we have no rate. We found no measured barrier for a known vacancy, boundary or hole, so those are unchecked.", "known_errors": "The search can miss a lower path or minimum. Eight random cases were searched again, harder and from another seed: seven gave the same within 2 meV, and one a top 16% higher. In cells 1.8 times as large, three cases on graphene and h-BN had tops and wells within 7%. The other functionals are at the main one's lattice constant, so part of their spread is strain. In graphene and h-BN, RPBE gains about 0.8 eV for each Å by which the sheet's bonds lengthen in all, which can be most of a low barrier, and rev-vdW-DF2 a third of that. On the chalcogenides that turns the relaxations' noise into up to 0.01 eV, or all of helium's well. ", "definitions": "Energies count from the free, relaxed gas and the empty sheet, unless they say otherwise. The path runs from above the sheet to below it. A height is that of the gas's centre of mass over the sheet's middle plane, as that lies about the opening. A well is a minimum in which the gas is whole, and none of its atoms lies within 1.2 times their covalent radii's sum of one of the sheet's. A minimum that fails that test counts as bonded, but for a noble gas's. The energy that is simply called the well's is that of the lowest before the path's first hump, or where the faces are alike, of any deeper one after its last, whose mirror image would come first. One within the opening is any between the first and last humps, and can lie outside the sheet. The contacts are the shortest, and the tightest for the atoms' covalent radii, and needn't be whole shells. An element's widening is the mean move, away from the gas and within the sheet's plane, of its atom that is nearest to the gas and any up to 0.3 Å further. A tilt is the angle of the line from its O to the mean of its H from the upward normal.", "empty_sheet": {"cell": "C69", "lattice_constant_A": 2.456, "faces_are_alike": true, "widest_straight_channel_radius_to_the_nuclei_A": 1.9, "buckling_A": 0.0, "cell_moment_muB": {"r²SCAN+rVV10": 1.0, "HSE06+D3(BJ)": 1.0, "rev-vdW-DF2": 1.0, "RPBE+D3(0)": 1.0}, "about": "It was relaxed from the lowest form that an earlier search, in our DFT code, had found from starts near the plain cut. One whose atoms have hopped to other sites could be lower.", "largest_move_as_the_opening_relaxed_A": 0.47}, "free_gas": {"bonds_A": ["O–H 0.964", "O–H 0.964"], "moment_muB": 0}, "outcome": "There is no barrier to give, as the learned potential found no way on which the gas came through whole and left the sheet's atoms in their places. DFT didn't test that. The search met a minimum in which the gas has broken, 3.59 eV under the free gas in r²SCAN+rVV10, which includes any change in the sheet's own form. The barrier to that wasn't calculated.", "energies": {"well_over_the_free_gas_eV": {"r²SCAN+rVV10": -0.202, "HSE06+D3(BJ)": -0.153, "rev-vdW-DF2": -0.162, "RPBE+D3(0)": -0.159}, "bonded_minimum_over_the_free_gas_eV": {"r²SCAN+rVV10": -3.59, "HSE06+D3(BJ)": -3.62, "rev-vdW-DF2": -3.47, "RPBE+D3(0)": -3.24}}, "agreement": {"well_over_the_free_gas": "The 4 functionals span 0.049 eV (24% of r²SCAN+rVV10's value), and agree on the sign."}, "well": {"height_A": 2.62, "from_the_axis_A": 0.1, "tilt_degrees": 115, "own_bonds_A": ["O–H 0.965", "O–H 0.967"], "closest_contacts_A": ["H to C 2.51", "H to C 2.61", "O to C 3.08", "H to C 2.84"], "bader_charge_e": -0.01, "largest_move_of_a_sheet_atom_A": 0.02, "cell_moment_muB": {"r²SCAN+rVV10": 1.0, "HSE06+D3(BJ)": 1.0, "rev-vdW-DF2": 1.0, "RPBE+D3(0)": 1.0}}, "bonded_minimum": {"height_A": -0.93, "from_the_axis_A": 0.34, "tilt_degrees": 65, "own_bonds_A": ["O–H 2.476", "O–H 1.938"], "closest_contacts_A": ["O to C 1.25", "H to C 1.07", "H to C 1.08"], "bader_charge_e": -0.88, "largest_move_of_a_sheet_atom_A": 0.83, "sheet_bonds_opened": ["C–C from 1.83 to 2.78 Å"], "cell_moment_muB": {"r²SCAN+rVV10": 0.99, "HSE06+D3(BJ)": 2.0, "rev-vdW-DF2": 0.01, "RPBE+D3(0)": 0.01}, "about_the_moments": "On the finer k-mesh r²SCAN+rVV10 gives the cell 0.5 μB, so these moments come partly from the coarser one."}, "structures": {"about": "Cartesian positions in Å, from r²SCAN+rVV10, of the guest and then of 24 of the sheet's atoms about its way.", "cell": [[14.737, 0.0, 0.0], [-7.368, 12.762, 0.0], [0.0, 0.0, 14.0]], "empty": ["C -1.23 2.19 0.00", "C 0.00 1.60 0.00", "C -1.24 3.63 0.00", "C 2.44 -4.03 0.00", "C 1.39 -1.62 0.00", "C 2.46 -2.60 0.00", "C 2.37 -0.11 0.00", "C 3.69 -0.62 0.00", "C 1.23 2.19 0.00", "C 2.40 1.37 0.00", "C 0.00 4.33 0.00", "C 1.24 3.63 0.00", "C 3.74 -2.02 0.00", "C 3.64 2.16 0.00", "C -3.69 -0.61 0.00", "C -2.44 -4.03 0.00", "C -3.74 -2.02 0.00", "C -2.46 -2.60 0.00", "C -2.38 -0.10 0.00", "C -3.65 2.17 0.00", "C -2.40 1.37 0.00", "C 0.00 -3.87 0.00", "C -1.39 -1.64 0.00", "C 0.00 -2.22 0.00"], "well": ["O 0.03 0.05 2.65", "H 0.82 0.60 2.74", "H 0.31 -0.66 2.05", "C -1.23 2.19 -0.01", "C 0.00 1.60 -0.01", "C -1.24 3.63 -0.01", "C 2.44 -4.03 0.00", "C 1.39 -1.62 0.00", "C 2.46 -2.60 0.00", "C 2.37 -0.11 0.00", "C 3.69 -0.62 0.01", "C 1.23 2.19 -0.01", "C 2.40 1.37 0.00", "C 0.00 4.33 -0.01", "C 1.24 3.64 -0.01", "C 3.74 -2.02 0.01", "C 3.64 2.17 0.00", "C -3.69 -0.61 0.00", "C -2.44 -4.03 0.00", "C -3.74 -2.02 0.00", "C -2.46 -2.60 0.00", "C -2.38 -0.10 0.00", "C -3.65 2.17 0.00", "C -2.40 1.37 0.00", "C 0.00 -3.87 0.00", "C -1.39 -1.64 0.00", "C 0.00 -2.23 -0.01"], "bonded_minimum": ["O 0.04 0.42 -1.19", "H -1.20 -0.89 0.51", "H -1.77 -0.28 -1.18", "C -1.29 2.29 -0.55", "C -0.03 1.56 -0.68", "C -1.25 3.68 -0.29", "C 2.48 -4.09 0.13", "C 1.43 -1.77 0.16", "C 2.51 -2.66 0.16", "C 2.36 -0.13 0.11", "C 3.68 -0.63 0.16", "C 1.19 2.20 -0.20", "C 2.33 1.36 0.02", "C 0.00 4.37 -0.17", "C 1.21 3.62 -0.11", "C 3.77 -2.03 0.17", "C 3.60 2.16 0.10", "C -3.72 -0.53 -0.30", "C -2.42 -4.07 0.07", "C -3.65 -1.95 -0.08", "C -2.39 -2.64 0.08", "C -2.62 0.21 -0.73", "C -3.74 2.30 -0.25", "C -2.54 1.60 -0.55", "C 0.06 -4.00 0.12", "C -1.17 -1.94 0.27", "C 0.12 -2.51 0.18"]}, "run_times": ["r²SCAN+rVV10 relaxations of the perfect sheet's unit in VASP, at eight lattice constants (2 atoms): 292 s on 8 vCPUs (AMD EPYC).", "r²SCAN+rVV10 relaxation in VASP, with any trials of other spin states, 5 runs (69 to 72 atoms): 5,136 to 23,200 s each on 16 vCPUs (AMD EPYC).", "r²SCAN+rVV10 relaxation in VASP, with any trials of other spin states (3 atoms): 185 s on 8 vCPUs (AMD EPYC).", "a search for resting places and paths, by the learned potential PET-MAD-S 1.6 (72 atoms): 638 s on 8 vCPUs (AMD EPYC).", "single points in VASP, with any trials of other spin states, by r²SCAN+rVV10, rev-vdW-DF2, RPBE+D3(0), 3 runs (69 to 72 atoms): 7,873 to 13,516 s each on 16 vCPUs (AMD EPYC).", "single points in VASP, with any trials of other spin states, by r²SCAN+rVV10, HSE06+D3(BJ), 3 runs (69 to 72 atoms): 7,784 to 13,620 s each on 32 vCPUs (AMD EPYC, Intel Xeon).", "the guest's vibrations by finite differences, in r²SCAN+rVV10, in VASP (3 atoms): 719 s on 8 vCPUs (AMD EPYC).", "single points in VASP, with any trials of other spin states, by r²SCAN+rVV10, rev-vdW-DF2, RPBE+D3(0) (3 atoms): 199 s on 8 vCPUs (AMD EPYC).", "single points in VASP, with any trials of other spin states, by r²SCAN+rVV10, HSE06+D3(BJ) (3 atoms): 181 s on 8 vCPUs (AMD EPYC).", "single points in VASP, with any trials of other spin states, by r²SCAN+rVV10 (3 atoms): 125 s on 8 vCPUs (AMD EPYC)."]}